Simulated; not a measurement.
{"formula": "Sr3Cu", "space_group": "P6_3/mcm", "property": "Bader charges", "method": {"name": "r²SCAN+rVV10, with Bader's analysis of the density", "program": "our DFT code", "known_error": "In our tests on over 100 crystals, our DFT code's and VASP's mean charges of an element differed by 0.01 e in the median, and by about 0.3 e at most, in perchlorates, where our DFT code's match a calculation with all the electrons."}, "notes": ["A Bader charge is not an oxidation state: in a salt it's usually smaller, and in an alloy it also counts how the atoms share the space.", "Our own script averages the atoms' charges, and gives any maximum of the density on a bond between two like atoms of a non-metal or metalloid to those atoms.", "Electrons between the atoms, as in an electride, count as an atom's unless the density has a maximum there."], "structure": {"cell": {"a": 7.55, "c": 7.085}, "sites": [["Sr", "6g", 0.3298, 0, 0.25], ["Cu", "2b", 0, 0, 0]], "relaxed_in": "r²SCAN+rVV10", "starting_structure": "a calculated one from the Alexandria database"}, "values": {"mean_charges_e": {"Sr": 0.71, "Cu": -2.14}, "mean_basin_volumes_Å3": {"Sr": 40.5, "Cu": 53.4}}, "ground_state": {"method": "r²SCAN+rVV10", "program": "our DFT code", "energy_above_hull_meV_per_atom": 82, "magnetic_order": "none"}, "notes_on_the_results": {"notes": ["The remaining notes are on the crystal's structure and ground state.", "Another structure of this formula, one from Alexandria in space group Pnma, lies 20 meV per atom below the crystal."]}, "run_times": {"this_property": ["Our DFT code, r²SCAN+rVV10 single point with Bader charges (8 atoms, 7×7×7 k-mesh): 22 s on 4 vCPUs (AMD EPYC)."]}}